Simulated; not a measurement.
{"formula": "AlAmO3", "space_group": "I4/mcm", "property": "relaxed structure and formation energy", "method": {"name": "r²SCAN", "program": "dft", "known_error": "On compounds of Pa to Cm in our tests, with or without rVV10, it missed over 50 measured formation enthalpies by 0.07 to 0.08 eV per atom and 147 volumes by 2.2% on average."}, "notes": ["DFT took every step of the relaxation. No distortion of lower symmetry was looked for, except any that an order of spins or orbitals brings, so the crystal may be unstable against one.", "The values with spin–orbit coupling rest on a further run, with no atom moved and the spins started along c. All the others leave it out. With Pa to Cm we haven't tested the coupling's effect on the formation energy against measurement, and it can differ much between functionals and between programs.", "The hull is built from a list of measured and predicted phases of these elements, in the same method. Most of those were relaxed by a learned potential and then loosely by DFT, which in a few left the potential's cell as it was.", "In our tests the cohesive energies of Th to Cm missed by up to 1 eV per atom.", "The density takes Am's mass number as 243.", "A label such as O1 counts that element's sites, in the structure's order.", "The formation energy is relative to fcc Al, distorted double hcp Am (antiferromagnetic in r²SCAN, unlike the real metal) and O₂ molecules.", "Nearly all the compounds of Am from which the hull is built are copies of like elements' compounds, so a missing competing phase is likelier than usual.", "A partly filled 5f shell has several states in r²SCAN, and a calculation can end in one that is up to 0.1 eV per atom above the lowest, with another gap and another ranking of the magnetic orders. In our tests against measurement, r²SCAN bound trivalent americium too weakly, by about 0.8 eV for each Am atom, and tetravalent by 0.4. So it can make americium divalent where it really isn't.", "The moments on americium are the spins alone, without the orbital moment. In trivalent americium, the usual kind, the orbital moment cancels the spin, so americium may really have no moment.", "Americium has no stable isotope, so this crystal is radioactive.", "r²SCAN can give a metal moments that are too large, or that the real one lacks, and can choose the wrong order."], "caution": "Some of these results are doubtful; see the notes after them.", "values": {"formation_energy_eV_per_atom": -3.293, "energy_above_hull_meV_per_atom": 20, "cohesive_energy_eV_per_atom": 6.17, "band_gap_eV": 0.0, "states_at_fermi_level_per_eV_per_atom": 0.14, "unenhanced_sommerfeld_coefficient_mJ_per_K2_per_mol_of_atoms": 0.32, "density_g_per_cm3": 10.01, "volume_Å3_per_atom": 10.55, "magnetic_order": "ferromagnetic", "kind_of_order_is_decided_in_this_method": false, "net_moment_μB_per_formula_unit": 6.0, "formation_energy_with_spin_orbit_eV_per_atom": -3.313, "band_gap_with_spin_orbit_eV": 0.0, "states_at_fermi_level_with_spin_orbit_per_eV_per_atom": 0.23, "dimensions_of_bonding": 3, "is_polar": false, "nearest_neighbours_Å": {"Al–O": 1.89, "Am–O": 2.45}, "neighbours": {"Al": "6 O (4 at 1.89 and 2 at 1.90 Å) [AlO₆ octahedron]", "Am": "12 O (4 at 2.45, 4 at 2.64 and 4 at 2.89 Å) [AmO₁₂ cuboctahedron]", "O1": "2 Al at 1.90 Å (180° apart) and 4 Am at 2.64 Å", "O2": "2 Al at 1.89 Å (161° apart) and 4 Am (2 at 2.45 and 2 at 2.89 Å)"}, "shortest_distances_of_other_pairs_Å": {"Al–Am": 3.25, "Al–Al": 3.73, "Am–Am": 3.73}, "lowest_mixture_of_other_formulas": [{"formula": "Al5Am3O12", "space_group": "Ia-3d", "share_of_atoms": 0.571, "formation_energy_eV_per_atom": -3.304, "structure_is_by_analogy": true}, {"formula": "Al2Am4O9", "space_group": "P2_1/c", "share_of_atoms": 0.429, "formation_energy_eV_per_atom": -3.267, "structure_is_by_analogy": true}], "energy_above_that_mixture_meV_per_atom": -4}, "structure": {"cell": {"a": 5.271, "c": 7.594}, "sites": [["Al", "4c", 0, 0, 0], ["Am", "4b", 0, 0.5, 0.25], ["O", "4a", 0, 0, 0.25], ["O", "8h", 0.2082, 0.7082, 0]], "relaxed_in": "r²SCAN", "before_relaxation": {"source": "a guess, made by putting other elements into another crystal's structure, with its cell estimated from like compounds, by learned potentials and a fit to DFT's volumes", "space_group": "I4/mcm", "cell": {"a": 5.25, "c": 7.523}, "sites": [["Al", "4c", 0, 0, 0], ["Am", "4b", 0, 0.5, 0.25], ["O", "4a", 0, 0, 0.25], ["O", "8h", 0.2142, 0.7142, 0]]}}, "notes_on_the_results": {"notes": ["The states at the Fermi level are averaged over about 0.1 eV. Its bands overlap so little that this average may be what gives it most of them, so they and the Sommerfeld coefficient are only rough.", "Through its 6 O, Al shares faces with 8 Am, and corners with 6 Al (Al–O–Al 161 to 180°). Through its 12 O, Am shares faces with 8 Al and 6 Am, and corners with 12 Am.", "The crystal lies 20 meV per atom above another structure of this formula, one built by analogy in space group Pnma. That structure has a formation energy of −3.312 eV per atom and 10.6 Å³ per atom, and is listed with 20 atoms in its primitive cell. On its own mesh of k-points, that structure's gap is 0.2 eV in r²SCAN (a full calculation may find another magnetic order, and a gap that differs by about 1 eV).", "The relaxed crystal is itself among the listed phases, one built by analogy with a form of CeAlO₃.", "The magnetic order is undecided, since the lowest states are too close to rank with confidence.", "A distortion to a lower symmetry strains the crystal by up to 0.7%, which is averaged out in the structure that is given.", "It has no gap, as the valence and conduction bands overlap, by at least 0.11 eV. r²SCAN puts the filled 5f levels of americium too high and the empty ones too low, which can close a gap, and then makes its magnetic order unreliable. Such salts are usually insulators, so the real crystal may well have a gap.", "With spin–orbit coupling it has no gap, as the valence and conduction bands, of both spins together, overlap by at least 0.21 eV. Without it there is none, as they overlap by at least 0.11 eV. The two overlaps come from different k-points, so a change in them needn't all be the coupling's."]}, "run_times": {"relaxation_and_ground_state": ["r²SCAN single point, 22 runs (spin-polarised): from 19 s (10 atoms, 5×5×5 k-mesh, light settings) to 85 s (10 atoms, 800 k-points) on 4 vCPUs (Intel Xeon), summing to 13 min.", "r²SCAN single point, 5 runs (spin-polarised): from 9 s (20 atoms, 256 k-points) to 72 s (10 atoms, 10×10×10 k-mesh) on 16 vCPUs, summing to 2.5 min.", "r²SCAN relaxation, 6 runs (spin-polarised): from 25 s (20 atoms, 96 k-points, 6 steps) to 3.7 min (20 atoms, 98 k-points, 12 steps) on 16 vCPUs, summing to 7.8 min.", "r²SCAN single point with band energies, 5 runs (10 atoms, 10×10×10 k-mesh, spin-polarised): from 17 s (bands at 21 k-points) to 69 s (bands at 512 k-points) on 16 vCPUs, summing to 2.6 min.", "r²SCAN single point with density of states (10 atoms, 6×6×6 k-mesh, 12×12×12 k-mesh for the density of states, spin-polarised): 10 s on 16 vCPUs (AMD EPYC).", "r²SCAN+SOC single point with density of states (10 atoms, 6×6×6 k-mesh, 12×12×12 k-mesh for the density of states): 2.5 min on 16 vCPUs (Intel Xeon).", "r²SCAN+SOC single point with band energies (10 atoms, 6×6×6 k-mesh, bands at 14 k-points): 33 s on 16 vCPUs (AMD EPYC).", "Together these used 5.2 vCPU-hours."]}}